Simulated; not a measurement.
{"formula": "La5Ga4SnSb10", "space_group": "P1", "property": "relaxed structure and formation energy", "method": {"name": "r²SCAN+rVV10", "program": "dft"}, "notes": ["A learned potential took the relaxation's first steps, and DFT finished it. No distortion of lower symmetry was looked for, except any that an order of spins or orbitals brings, so the crystal may be unstable against one.", "The values with spin–orbit coupling rest on a further run, with no atom moved. All the others leave it out.", "The hull is built from a list of measured and predicted phases of these elements, in the same method. Most of those were relaxed by a learned potential and then loosely by DFT, which in a few left the potential's cell as it was.", "The states at the Fermi level are averaged over about 0.1 eV.", "A label such as La1 counts that element's sites, in the structure's order.", "Our list of phases has no other structure of this formula, so none was compared.", "The relaxed crystal is itself among the listed phases, one from the Materials Project."], "values": {"formation_energy_eV_per_atom": -0.83, "energy_above_hull_meV_per_atom": 17, "cohesive_energy_eV_per_atom": 4.06, "band_gap_eV": 0.0, "states_at_fermi_level_per_eV_per_atom": 0.14, "unenhanced_sommerfeld_coefficient_mJ_per_K2_per_mol_of_atoms": 0.33, "density_g_per_cm3": 6.85, "volume_Å3_per_atom": 28.0, "magnetic_order": "none", "formation_energy_with_spin_orbit_eV_per_atom": -0.832, "band_gap_with_spin_orbit_eV": 0.0, "states_at_fermi_level_with_spin_orbit_per_eV_per_atom": 0.14, "dimensions_of_bonding": 3, "is_polar": true, "nearest_neighbours_Å": {"Ga–Ga": 2.54, "Ga–Sb": 2.65, "Ga–Sn": 2.72, "Sb–Sb": 3.1, "La–Sb": 3.29}, "neighbours": {"La1, La4, La5, La7, La8 and La10": "8 Sb at 3.29 to 3.42 Å and 2 Ga at 3.41 to 3.43 Å", "La2, La3, La6 and La9": "8 Sb at 3.31 to 3.38 Å, 1 Sn at 3.47 to 3.48 Å and 1 Ga at 3.54 to 3.55 Å", "Ga1, Ga2, Ga3, Ga6, Ga7 and Ga8": "2 Ga at 2.54 to 2.55 Å, 2 Sb at 2.73 to 2.85 Å and 2 La at 3.41 to 3.43 Å", "Ga4 and Ga5": "2 Sb at 2.65 to 2.71 Å, 2 Sn at 2.72 Å and 2 La at 3.54 to 3.55 Å", "Sn1 and Sn2": "2 Ga at 2.72 Å, 2 Sb at 2.84 to 2.91 Å and 2 La at 3.47 to 3.48 Å", "Sb1, Sb2, Sb3 and Sb4": "1 Ga at 2.71 to 2.85 Å, 1 Sn at 2.84 to 2.91 Å (Ga–Sb–Sn 82 to 85°) and 4 La at 3.30 to 3.38 Å", "Sb5, Sb6, Sb9, Sb18, Sb19 and Sb20": "2 Ga at 2.65 to 2.85 Å (82 to 86° apart) and 4 La at 3.29 to 3.33 Å", "Sb7, Sb8, Sb10, Sb12, Sb14, Sb16 and Sb17": "4 Sb at 3.10 to 3.15 Å and 4 La at 3.35 to 3.42 Å", "Sb11, Sb13 and Sb15": "4 Sb at 3.12 to 3.15 Å and 4 La at 3.34 to 3.41 Å"}, "lowest_mixture_of_other_formulas": [{"formula": "GaSb", "space_group": "F-43m", "share_of_atoms": 0.4, "formation_energy_eV_per_atom": -0.206, "structure_is_from": "the Materials Project"}, {"formula": "LaSb", "space_group": "Fm-3m", "share_of_atoms": 0.4, "formation_energy_eV_per_atom": -1.52, "structure_is_from": "the Materials Project"}, {"formula": "LaSb2", "space_group": "Cmce", "share_of_atoms": 0.15, "formation_energy_eV_per_atom": -1.043, "structure_is_from": "the Materials Project"}, {"formula": "Sn", "share_of_atoms": 0.05}], "energy_above_that_mixture_meV_per_atom": 17}, "measured": ["Measured on LaGa0.80Sn0.20Sb2 (alloy, SmGaSb2 type, C2221): density 6.942 g/cm³ (X-ray density)."], "structure": {"cell": {"a": 4.414, "b": 11.735, "c": 22.008, "alpha": 100.82, "beta": 90, "gamma": 89.97}, "sites": [["La", "1a", 0, 0, 0], ["La", "1a", -0.0001, 0.005, 0.8001], ["La", "1a", 0.4899, 0.4443, 0.7435], ["La", "1a", 0.4915, 0.4489, 0.9451], ["La", "1a", 0.4961, 0.4497, 0.1427], ["La", "1a", 0.4974, 0.4436, 0.5395], ["La", "1a", 0.5009, 0.4484, 0.3395], ["La", "1a", 0.99, -0.0002, 0.3945], ["La", "1a", 0.9921, 0.0052, 0.5962], ["La", "1a", 0.9961, 0.9986, 0.1972], ["Ga", "1a", 0.2446, 0.7241, 0.1988], ["Ga", "1a", 0.2444, 0.7243, 0.3945], ["Ga", "1a", 0.2446, 0.7242, 0.0038], ["Ga", "1a", 0.2443, 0.7245, 0.6095], ["Ga", "1a", 0.2446, 0.7242, 0.8167], ["Ga", "1a", 0.7446, 0.7243, 0.1412], ["Ga", "1a", 0.7443, 0.7244, 0.3371], ["Ga", "1a", 0.7447, 0.7243, 0.9464], ["Sn", "1a", 0.7444, 0.7246, 0.5373], ["Sn", "1a", 0.7449, 0.7245, 0.7442], ["Sb", "1a", -0.0011, 0.5415, 0.6508], ["Sb", "1a", 0.0025, 0.5431, 0.449], ["Sb", "1a", 0.4873, 0.9062, 0.4855], ["Sb", "1a", 0.4902, 0.9075, 0.6877], ["Sb", "1a", 0.4941, 0.8982, 0.2865], ["Sb", "1a", 0.4979, 0.8985, 0.0879], ["Sb", "1a", 0.4971, 0.2238, 0.021], ["Sb", "1a", 0.4968, 0.2253, 0.8215], ["Sb", "1a", 0.5011, 0.903, 0.8899], ["Sb", "1a", 0.4963, 0.2231, 0.2191], ["Sb", "1a", 0.494, 0.2253, 0.6196], ["Sb", "1a", 0.4939, 0.2233, 0.4179], ["Sb", "1a", 0.9953, 0.2237, 0.5182], ["Sb", "1a", 0.9969, 0.2248, 0.3186], ["Sb", "1a", 0.9929, 0.224, 0.7203], ["Sb", "1a", 0.9964, 0.2251, 0.1205], ["Sb", "1a", 0.9947, 0.2252, 0.9218], ["Sb", "1a", 0.9894, 0.5453, 0.854], ["Sb", "1a", 0.9941, 0.5498, 0.0533], ["Sb", "1a", 0.9975, 0.5505, 0.252]], "relaxed_in": "r²SCAN+rVV10", "before_relaxation": {"source": "a calculated one from the Materials Project", "space_group": "P1", "cell": {"a": 4.468, "b": 11.781, "c": 22.261, "alpha": 100.91, "beta": 90.05, "gamma": 90.14}, "sites": [["La", "1a", 0, 0, 0], ["La", "1a", 0.0004, 0.0048, 0.8004], ["La", "1a", 0.4956, 0.4429, 0.7439], ["La", "1a", 0.4964, 0.4476, 0.9448], ["La", "1a", 0.4976, 0.4478, 0.1437], ["La", "1a", 0.4994, 0.4415, 0.5414], ["La", "1a", 0.5002, 0.4464, 0.3418], ["La", "1a", 0.9961, 0.0003, 0.3972], ["La", "1a", 0.9966, 0.0053, 0.598], ["La", "1a", 0.9988, 0.9992, 0.1988], ["Ga", "1a", 0.2482, 0.7234, 0.2021], ["Ga", "1a", 0.2481, 0.7234, 0.3988], ["Ga", "1a", 0.2478, 0.7236, 0.0037], ["Ga", "1a", 0.248, 0.7235, 0.6106], ["Ga", "1a", 0.2481, 0.7235, 0.815], ["Ga", "1a", 0.7473, 0.7235, 0.1403], ["Ga", "1a", 0.7477, 0.7235, 0.3386], ["Ga", "1a", 0.7478, 0.7237, 0.9431], ["Sn", "1a", 0.7478, 0.7235, 0.5375], ["Sn", "1a", 0.7479, 0.7236, 0.7409], ["Sb", "1a", 0.0039, 0.5345, 0.6507], ["Sb", "1a", 0.004, 0.5356, 0.4507], ["Sb", "1a", 0.4924, 0.9115, 0.4884], ["Sb", "1a", 0.4922, 0.9126, 0.6887], ["Sb", "1a", 0.4969, 0.9019, 0.2894], ["Sb", "1a", 0.4978, 0.9021, 0.089], ["Sb", "1a", 0.5011, 0.2235, 0.0217], ["Sb", "1a", 0.5015, 0.2252, 0.8225], ["Sb", "1a", 0.5006, 0.9062, 0.8896], ["Sb", "1a", 0.5027, 0.2231, 0.221], ["Sb", "1a", 0.5034, 0.2247, 0.6216], ["Sb", "1a", 0.5038, 0.2229, 0.4203], ["Sb", "1a", 0.9915, 0.2223, 0.5206], ["Sb", "1a", 0.9926, 0.2235, 0.3212], ["Sb", "1a", 0.9937, 0.2231, 0.7216], ["Sb", "1a", 0.9944, 0.2235, 0.1216], ["Sb", "1a", 0.9954, 0.2241, 0.9222], ["Sb", "1a", 0.9955, 0.5409, 0.8531], ["Sb", "1a", 0.9985, 0.5451, 0.0532], ["Sb", "1a", 0.9996, 0.5453, 0.2537]]}}, "notes_on_the_results": {"notes": ["The formation energy is relative to double hcp La, α-Ga, grey Sn and rhombohedral Sb.", "No moments survive from a start with parallel spins."], "on_the_method": {"known_error": "On compounds with a large volume per atom in our tests, it missed measured formation enthalpies by 0.06 eV per atom and volumes by 1.7% on average. Its competing phases and elements may have used any of our builds. Put on one zero, their energies agreed within 0.13 meV per atom in nine of ten, but about one magnetic run in fifty ended in another state."}}, "run_times": {"relaxation_and_ground_state": ["The learned potential PET-MAD, first guess at the structure, which DFT may not use (40 atoms): 18 s on 4 vCPUs (AMD EPYC).", "r²SCAN+rVV10 single point, 2 runs (40 atoms): 2.4 min (10 k-points, spin-polarised) and 2.6 min (36 k-points, light settings) on 4 vCPUs (Intel Xeon 6975P-C).", "r²SCAN+rVV10 single point, 2 runs (40 atoms): 55 s (36 k-points, spin-polarised, light settings) and 2.4 min (96 k-points) on 16 vCPUs (AMD EPYC).", "r²SCAN+rVV10 relaxation (40 atoms, 40 k-points, 6 steps): 3.3 min on 16 vCPUs (Intel Xeon).", "r²SCAN+rVV10 single point with band energies (40 atoms, 48 k-points, bands at 130 k-points): 5.7 min on 16 vCPUs (AMD EPYC).", "r²SCAN+rVV10 single point with density of states (40 atoms, 24 k-points, 192-point k-mesh for the density of states): 8 s on one H100 GPU.", "r²SCAN+rVV10+SOC single point with density of states (40 atoms, 24 k-points, 192-point k-mesh for the density of states): 24 s on one H100 GPU.", "Together these used 3.6 vCPU-hours and 33 s of an H100."]}}